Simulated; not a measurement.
{"formula": "Ba3AgIn2", "space_group": "Cmmm", "property": "orbital make-up of the electronic states", "method": {"name": "r²SCAN, with Löwdin's projections of the states", "program": "our DFT code", "known_error": "In our tests on 61 crystals, our DFT code and VASP agreed within 0.05 eV on a centre and 1 point on a share nine times in ten, but another choice of orbitals often changes a share by 10 to 60% of itself, and typically moves a centre by 0.1 eV, or by 0.3 for an early metal's d and 0.7 for a metal's p."}, "notes": ["Our DFT code projects the states on free atoms' orbitals, made orthogonal by Löwdin's method, and our own script averages over energy, so counts and shares are approximate.", "A shell's centre is the mean energy of the middle 80% of its filled states, over all its element's atoms, and its marks are the means around their 10% and 90% points. Its count includes its share of the bonds, so a formally empty shell has one too.", "Energies are from the Fermi level, and states are counted down to −12 eV, or −17 for Ba 5p, In 5s and In 5p. A shell may have gaps between its marks, so its centre is a mean and needn't be a level. Weight in a distant band can pull a mark far out, and the centre too.", "Densities of states are of both spins, and are converged to about 5%, except beside narrow peaks and in dips. Those at the Fermi level are averaged over about 0.1 eV, so beside a steep edge they take in its tail.", "The rest of the states lies in shells that aren't named, such as most elements' outer s, or in no orbital, as between the atoms. Most metals' empty p shells aren't projected on, so their neighbours' counts and shares take in part of that weight.", "The empty d shell of Ba is projected on for the shares, and not for the counts.", "The d shell of Ba is wide enough to take in part of the neighbours' states, so its weight at the Fermi level can be too high.", "These states are calculated without spin–orbit coupling, which would split Ba 5p and In 5p."], "values": {"filled_shells": {"Ba 5p": {"electrons_per_atom": 6.0, "centre_eV": -14.21, "lower_mark_eV": -14.7, "upper_mark_eV": -13.9}, "Ag 4d": {"electrons_per_atom": 9.9, "centre_eV": -4.86, "lower_mark_eV": -5.0, "upper_mark_eV": -4.7}, "In 5s": {"electrons_per_atom": 1.7, "centre_eV": -5.0, "lower_mark_eV": -5.9, "upper_mark_eV": -3.4}, "In 5p": {"electrons_per_atom": 2.7, "centre_eV": -1.1, "lower_mark_eV": -5.2, "upper_mark_eV": -0.3}}, "states_at_the_fermi_level_per_eV_per_atom": 0.49, "mean_states_per_eV_per_atom_in_ranges_from_the_fermi_level": {"−1.5 to 0 eV": 0.71, "−0.3 to 0 eV": 0.53, "0 to 0.3 eV": 0.53, "0 to 1.5 eV": 0.72}, "shares_at_the_fermi_level_percent": {"Ba 5d": 51, "In 5p": 30, "In 5s": 3, "Ag 4d": 1, "the rest": 15}, "states_at_the_fermi_level_per_eV_per_atom_of_its_element": {"Ba 5d": 0.5, "Ag 4d": 0.016, "In 5s": 0.039, "In 5p": 0.45}}, "structure": {"cell": {"a": 5.83, "b": 17.867, "c": 4.229}, "sites": [["Ba", "2a", 0, 0, 0], ["Ba", "4i", 0, 0.345, 0], ["Ag", "2c", 0.5, 0, 0.5], ["In", "4j", 0, 0.183, 0.5]], "relaxed_in": "r²SCAN", "starting_structure": "a calculated one from the Alexandria database"}, "ground_state": {"method": "r²SCAN", "program": "our DFT code", "energy_above_hull_meV_per_atom": 37, "magnetic_order": "none"}, "notes_on_the_results": {"notes": ["Within 1.5 eV of the Fermi level the density of states, per eV and atom and averaged over about 0.1 eV, is highest (1.16) at −0.95 eV. It stays above half of that from −1.33 to −0.23 eV. Within 1.5 eV of the Fermi level it is lowest (0.33) at the lower end of that range."]}, "run_times": {"this_property": ["Our DFT code, r²SCAN single point with density of states, 2 runs (6 atoms, 441 k-points, 2,304-point k-mesh for the density of states): 29 to 33 s each on 16 vCPUs (AMD EPYC).", "Of these, the runs added for the analysis of the shells (methods run: r²SCAN) used 7.7 vCPU-minutes.", "Of these, the runs added for the analysis of the Fermi level (methods run: r²SCAN) used 8.8 vCPU-minutes.", "A calculation may also rest on runs that weren't added for it."]}}